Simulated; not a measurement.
{"formula": "Cr5Ir", "space_group": "P4/mmm", "property": "magnetic moments under pressure", "method": {"name": "r²SCAN, from cells of slightly less and more volume with the shape and atoms relaxed, at 0 K", "program": "dft", "known_error": "In our tests of r²SCAN on three strongly magnetic metals, the net moment's fall with pressure was within 12% of the measured one in two of them, but three times too small in YFe₂, and in 29 crystals whose d ln m/d ln V was 1 or more, another meta-GGA found no magnetic order in half, and typically differed by a factor of two in the rest."}, "notes": ["r²SCAN can give V, Cr or Mn moments that are too large, or that the real metal lacks, and may then make it far too soft. In one test, on ten metals in which a third or more of the atoms were of those elements and had at least 1 μB, three bulk moduli were 24 to 43% below the measured ones, and the rest within 18%.", "The values leave out spin–orbit coupling.", "The remaining notes are on the crystal's structure and ground state.", "r²SCAN puts the magnetic metals Cr, Fe and Co too low in energy beside many of their compounds, so one that has been made can seem unstable, most of all where that element is among its competing phases.", "r²SCAN can give a metal moments that are too large, or that the real one lacks, and can choose the wrong order.", "r²SCAN's large moments on Cr made several metals' volumes over 5% too large in our tests."], "structure": {"cell": {"a": 2.956, "c": 9.037}, "sites": [["Cr", "1a", 0, 0, 0], ["Cr", "2g", 0, 0, 0.3209], ["Cr", "2h", 0.5, 0.5, 0.164], ["Ir", "1d", 0.5, 0.5, 0.5]], "relaxed_in": "r²SCAN", "starting_structure": "a calculated one from the Alexandria database"}, "values": {"log_moment_slope_with_log_volume": 2.02, "hydrostatic_bulk_modulus_GPa": 124}, "ground_state": {"method": "r²SCAN", "program": "dft", "energy_above_hull_meV_per_atom": 100, "magnetic_order": "ferrimagnetic"}, "notes_on_the_results": {"notes": ["With 2% less and more volume (steps of 0.02 in ln V), and the shape and atoms relaxed, in the same magnetic order, the pressure changes by +2.68 and −2.29 GPa, which is a bulk modulus of 124 GPa. Each 1% of volume changes a by 0.36% and c by 0.29%.", "The integral of the spin density's size, which is 2.26 μB per atom, changes by −4.00% when squeezed and by +4.07% when stretched, so d ln m/d ln V is 2.02. The net moment changes by −0.044 and +0.043 μB per formula unit."]}, "run_times": {"this_property": ["r²SCAN relaxation in a fixed cell, 7 runs (6 atoms, 1,152 k-points, spin-polarised): from 8 s (3 steps) to 33 s (4 steps) on 16 vCPUs, summing to 1.8 min."]}}